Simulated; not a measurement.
{"formula": "Gd2Mo4O15", "space_group": "P-1", "property": "magnetic ordering temperature, exchange couplings and magnons", "method": {"name": "r²SCAN fit to collinear orders' energies, with a classical Monte Carlo", "program": "The DFT code and UppASD 6.0.2", "known_error": "Our tests had too few crystals with such spins to give its error."}, "notes": ["These values belong to the calculated collinear order, which may well not be the real one, and another order would have others.", "The couplings are from the energies of collinear orders, with the relaxed crystal held. 12 runs were made, in cells of up to 126 atoms. The k-meshes have 8 to 12 points.", "The model leaves out anisotropy, which can hold a collinear order against a small gain.", "The Curie–Weiss temperature is much rougher than an ordering temperature, and can have the wrong sign where couplings compete.", "A coupling's neighbours are the number of such pairs that an atom of its first site has, on average.", "With the same couplings, quantum spins S would have mean-field and Curie–Weiss temperatures (S + 1)/S times as large as these classical ones.", "The model leaves out the spins' dipolar energy, which matters where they order at a few kelvin.", "An element's sites are numbered as they come in the structure.", "The remaining notes are on the crystal's structure and ground state.", "The gap in r²SCAN is typically 20 to 30% too narrow, by our tests.", "r²SCAN can choose the wrong magnetic order, or give one to a crystal that really has none."], "caution": "The crystal's structure or ground state is in some doubt; see the notes after the results.", "structure": {"cell": {"a": 9.343, "b": 10.925, "c": 11.472, "alpha": 104.43, "beta": 109.25, "gamma": 108.98}, "sites": [["Gd", "2i", 0.2142, 0.5561, 0.5895], ["Gd", "2i", 0.2355, 0.724, 0.1754], ["Gd", "2i", 0.3358, 0.1598, 0.7981], ["Mo", "2i", 0.0664, 0.3687, 0.2023], ["Mo", "2i", 0.0859, 0.8116, 0.4473], ["Mo", "2i", 0.0885, 0.032, 0.1818], ["Mo", "2i", 0.2666, 0.4823, 0.9188], ["Mo", "2i", 0.4153, 0.2772, 0.5187], ["Mo", "2i", 0.4768, 0.0654, 0.1338], ["O", "1a", 0, 0, 0], ["O", "2i", 0.03, 0.4348, 0.3419], ["O", "2i", 0.034, 0.6595, 0.4881], ["O", "2i", 0.0529, 0.4204, 0.8864], ["O", "2i", 0.0955, 0.0048, 0.8014], ["O", "2i", 0.1034, 0.1993, 0.666], ["O", "2i", 0.1085, 0.8784, 0.1671], ["O", "2i", 0.1199, 0.7133, 0.9491], ["O", "2i", 0.1486, 0.2453, 0.225], ["O", "2i", 0.189, 0.9656, 0.5939], ["O", "2i", 0.2196, 0.5101, 0.1984], ["O", "2i", 0.2273, 0.8081, 0.3775], ["O", "2i", 0.2453, 0.1179, 0.3807], ["O", "2i", 0.2896, 0.517, 0.7825], ["O", "2i", 0.3258, 0.1101, 0.1651], ["O", "2i", 0.3345, 0.3546, 0.9448], ["O", "2i", 0.3322, 0.7861, 0.7523], ["O", "2i", 0.3409, 0.4036, 0.5474], ["O", "2i", 0.3835, 0.6448, 0.0654], ["O", "2i", 0.4161, 0.0599, 0.9603], ["O", "2i", 0.4159, 0.6648, 0.5213], ["O", "2i", 0.4537, 0.9269, 0.1983], ["O", "2i", 0.4739, 0.2354, 0.6619]], "relaxed_in": "r²SCAN", "starting_structure": "a measured one from the Crystallography Open Database"}, "values": {"neel_temperature_K": null, "mean_field_temperature_K": null, "curie_weiss_temperature_K": -0.96, "model_keeps_the_order": false, "magnon_bandwidth_meV": null, "mean_spins_with_what_they_induce_μB": {"Gd1": 7.0, "Gd2": 7.0, "Gd3": 7.0}, "chief_couplings": [{"pair": "Gd1–Gd1", "distance_Å": 3.45, "neighbours": 1, "spins": "opposed", "J_meV": -0.13}, {"pair": "Gd2–Gd3", "distance_Å": 3.67, "neighbours": 1, "spins": "opposed", "J_meV": -0.28}, {"pair": "Gd2–Gd3", "distance_Å": 5.96, "neighbours": 1, "spins": "opposed", "J_meV": 0.02}, {"pair": "Gd2–Gd2", "distance_Å": 4.9, "neighbours": 1, "spins": "opposed", "J_meV": 0.05}, {"pair": "Gd1–Gd2", "distance_Å": 5.54, "neighbours": 1, "spins": "opposed", "J_meV": -0.02}, {"pair": "Gd1–Gd3", "distance_Å": 5.69, "neighbours": 1, "spins": "opposed", "J_meV": -0.04}]}, "ground_state": {"method": "r²SCAN", "program": "dft", "energy_above_hull_meV_per_atom": 0, "magnetic_order": "antiferromagnetic", "kind_of_order_is_decided_in_this_method": false}, "notes_on_the_results": {"notes": ["They are fitted to E = −Σ J e·e over pairs of unit vectors, so a positive J favours parallel spins. There are 7 couplings, out to 6.0 Å, which take in those of longer bonds. Of the couplings, 1 is too small to tell from none, and taken as none. The fit misses the energies by 0.00 meV per spin, where those energies span 0.25 meV per spin.", "All of one atom's couplings add up to: Gd1 +0.20, Gd2 +0.24, Gd3 +0.31 meV. In such a sum each counts as positive where it favours this order. In the model, parallel spins lie 0.25 meV per spin above this order, with the structure held.", "Cooled in UppASD, the model ends in a spiral or canted state, 0.01 meV per spin below this order. That gain is 11.0% of the cooled state's energy. In that state the Gd2–Gd2 pairs at 4.90 Å that are opposed in this order have a mean cosine of +0.98, and the Gd2–Gd3 pairs at 5.96 Å that are opposed in this order have a mean cosine of −0.28.", "In a classical Monte Carlo (UppASD) it is disordered even at a twenty-fifth of the 1.2 K of mean field, so no ordering temperature or magnons are given.", "The remaining notes are on the crystal's structure and ground state.", "The magnetic order is undecided, since the lowest states are too close to rank with confidence."]}, "run_times": {"this_property": ["r²SCAN single point, 12 runs (spin-polarised): from 73 s (63 atoms, 12 k-points) to 7.9 min (126 atoms, 8 k-points) on 16 vCPUs (AMD EPYC), summing to 43 min.", "UppASD, classical Heisenberg Monte Carlo temperature scan with the model's ground state (6 spins and 10 couplings per cell, supercells of some thousands of spins): 56 s on 16 vCPUs (AMD EPYC).", "Together these used 12 vCPU-hours."]}}